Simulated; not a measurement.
{"formula": "LaCo5", "space_group": "P6/mmm", "property": "plasma frequency and Fermi velocity", "method": {"name": "r²SCAN", "program": "The DFT code and BoltzTraP2 26.3.1", "known_error": "In our tests on 28 metals, its plasma frequencies missed the measured ones by 13% in the median and were mostly too high, most of all in the magnets Fe and FeSn, at 1.7 and 2.6 times the measured."}, "notes": ["BoltzTraP2 interpolated the bands from 385 irreducible k-points. The sums over the Fermi surface are at 300 K, without spin–orbit coupling. The plasma frequency is Drude's, unscreened. All electrons are taken to have one mean free path λ, which isn't calculated. Correlations that make electrons heavier are left out.", "These are the figures of the magnetic order that is given, and can change much with that order.", "The remaining notes are on the crystal's structure and ground state.", "r²SCAN puts the magnetic metals Cr, Fe and Co too low in energy beside many of their compounds, so one that has been made can seem unstable, most of all where that element is among its competing phases.", "r²SCAN can give a metal moments that are too large, or that the real one lacks, and can choose the wrong order."], "caution": "The crystal's structure or ground state is in some doubt; see the notes after the results.", "values": {"plasma_frequency_eV": 4.04, "rms_fermi_velocity_1e5_m_per_s": 3.45, "resistivity_times_mean_free_path_1e-16_ohm_m2": 12.5, "lowest_plasma_frequency_eV": 3.8, "highest_plasma_frequency_eV": 4.48, "resistivity_times_mean_free_path_along_best_axis_1e-16_ohm_m2": 11.5, "resistivity_times_mean_free_path_along_worst_axis_1e-16_ohm_m2": 13.0, "spin_polarisation_of_current_percent": 34}, "structure": {"cell": {"a": 5.145, "c": 3.861}, "sites": [["La", "1a", 0, 0, 0], ["Co", "2c", "1/3", "2/3", 0], ["Co", "3g", 0.5, 0, 0.5]], "relaxed_in": "r²SCAN", "starting_structure": "a measured one from the Crystallography Open Database"}, "ground_state": {"method": "r²SCAN", "program": "dft", "energy_above_hull_meV_per_atom": 66, "magnetic_order": "ferromagnetic"}, "notes_on_the_results": {"notes": ["The plasma frequency is 3.80 eV in the ab plane and 4.48 along c, with a root mean square of 4.04.", "The resistivity times λ is 13.0 × 10⁻¹⁶ Ω m² in the ab plane and 11.5 along c, with a harmonic mean of 12.5.", "The mean plasma frequency is 3.30 eV for the majority spin and 2.33 eV for the minority spin, which add in squares. In these sums the two spins have 0.15 and 0.62 states per eV and atom, with root-mean-square velocities of 6.36 and 2.22 × 10⁵ m/s. With one relaxation time, the current's spin polarisation is 34%, in favour of the majority spin.", "The remaining notes are on the crystal's structure and ground state.", "In its magnetic order, a distortion strains the crystal by up to 2.2% and shifts atoms by up to 0.07 Å, which is averaged out in the structure that is given.", "The search for the ground state has two passes, and its times and messages cover both. That descent is used where it ends clearly lower. The competing phases had no such descent, so a magnetic one may have a lower state too, which would raise the crystal against it.", "The filling of the orbitals can lower the symmetry, and so split sites and k-points that would be equivalent. The space group, polarity and names of k-points here are those of the structure with any slight distortion averaged out. To within 0.01 Å, the relaxed atoms themselves have the space group Cmmm."]}, "run_times": {"this_property": ["r²SCAN single point with band energies, 3 runs (6 atoms, 960 k-points, spin-polarised): from 33 s (bands at 150 k-points) to 71 s (bands at 320 k-points) on 4 vCPUs (Intel Xeon), summing to 2.8 min.", "BoltzTraP2, band interpolation and Boltzmann transport, 2 runs (6 atoms, 15 bands): 20 s (385 irreducible k-points) and 21 s (150 irreducible k-points) on 4 vCPUs (AMD EPYC).", "Together these used 14 vCPU-minutes."]}}